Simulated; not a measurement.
{"material": "amorphous SiO₂/largely crystalline HfO₂ with an oxide layer of 50% P and 50% Yb, at 3.6×10¹⁴ cations/cm²", "family": "thinner and thicker dipole layers between amorphous silica and largely crystalline hafnia", "design": {"dopant": "P", "codopant": "Yb", "share": 50, "cations": 4}, "added_cations_1e14_per_cm2": {"P": 1.81, "Yb": 1.81}, "method": "Learned potentials made this structure. NEP89 quenched the two films, and PET-MAD relaxed them, and then, with every mass set to 25 u, melted the middle of the stack at 5000 K, held it at 3200 K for 4.5 ps, cooled it to 1400 K in 9 ps and then to 100 K, and relaxed it. r²SCAN in VASP at 420 eV (PAW, Γ point, dipole correction) then relaxed it for up to 12 steps, towards 0.12 eV/Å. Atoms tagged 0 stayed where the potentials put them, and those tagged 2 moved as one body. A threshold shift is the vacuum step of a blank, which is the same stack with a layer of HfO₂, less this stack's. The learned potential is poor for open 4f shells, so it melted Lu in place of Yb, and only the DFT relaxation tells the two apart. There Yb is trivalent, with its 4f electrons held in the core, so their levels are left out of the gap. In trials with P alone, at eight cations a cell, no chain of bonds joined the silica to the hafnia in 3 of 16 cells. The shift of such a cell is that of two separate faces with the oxide between them, and not of a bonded gate stack. Our DFT code has no PAW file of Eu, Gd or Yb with 4f in the core, so VASP calculated these cells. The undoped ones are our DFT code's. The blank's layer has as many cations as this one. What HSE06 adds to the blank is taken from a blank with eight. No cell was tested for whether bonds still join the silica to the hafnia.", "check_against_measurements": "At this dose the method failed its check. With La, Al and Y, mean shifts from the blank were 0.165 V off, where predicting no shift gives 0.166, though the three came out in the measured order. From the stack with no layer, which wasn't the check's zero, they were 0.05 V off. The measured values were interpolated or scaled from other doses, and the other elements and quantities are unchecked at this one. No measured shift was compared for P. No measured shift was compared for Yb.", "limits": "There is no silicon channel, gate metal or fixed charge, and the layer was put at the interface by hand. The potentials have no explicit long-range electrostatics. PET-MAD's energies favour large dipoles more than r²SCAN's do, so it probably exaggerates differences between layers. The slab's free faces can set its gap. The melt's height is fixed by an assumed volume for each oxide, which the added thickness mostly repeats.", "note": "This is one small glass. Its step scatters from glass to glass by 0.6 to 1.2 V, depending on the layer, so only the mean of many is a prediction. A state's shares are of its weight inside VASP's PAW spheres, and another division would give other shares.", "zero_of_the_shifts": "The blank only adds HfO₂ to HfO₂, which should shift nothing, yet its vacuum step lies 0.21 ± 0.05 V from that of the stack with no layer, for an unknown cause. So the zero of these shifts is unsure by about that much, and those from the blank were mostly more negative than the measured ones. This layer's mean shift is negative from the blank and positive from the stack with no layer, so the calculation doesn't show which way it moves a threshold.", "threshold_shift_of_all_cells_V": {"mean": -0.205, "standard_error": 0.078, "cells": 126, "mean_from_the_stack_with_no_layer": 0.014}, "r2SCAN": {"vacuum_step_hafnia_less_silica_eV": -1.695, "slab_gap_eV": 3.964, "highest_filled_state_shares": {"O": 0.9, "Si": 0.0, "Hf": 0.05, "P": 0.0, "Yb": 0.05}, "lowest_empty_state_shares": {"O": 0.16, "Si": 0.0, "Hf": 0.84, "P": 0.0, "Yb": 0.0}, "threshold_shift_V": 0.028, "largest_force_left_eV_per_angstrom": 0.317, "dopants": {"P": {"effective_coordination_number": 3.92, "oxygen_bond_angstrom": 1.54, "share_of_its_oxygens_on_Si": 0.0, "share_of_its_oxygens_on_Hf": 0.88}, "Yb": {"effective_coordination_number": 4.95, "oxygen_bond_angstrom": 2.2, "share_of_its_oxygens_on_Si": 0.09, "share_of_its_oxygens_on_Hf": 0.91}}, "Si_O_Si_bridges": 47, "oxygens_on_one_Si": 2, "O_O_bonds": 0}, "structure_from_the_learned_potentials": {"cell_angstrom": [10.5, 10.5, 28.0], "elements": "O O O Si O O Si O O Si Si Si O O Si Si O Si O Si O Si Si Si O O Si O Si O O O Si Si O O Si O O Si O O Si O O O O O O O O O O Si O Si Si O O Si O O O O O O O O Si O O O O O O O Hf Hf Hf Hf Hf Hf O Hf O Hf O O O O Hf O Hf O O O Hf O O Hf O O O O O O Hf Hf O O O O Hf Hf O O O O O O O O O O Hf O O O O O Hf Hf Hf Hf O Hf O Hf O O O O O Hf O O O O O O O P O Yb Yb P", "tags": "100100001000001110111101111100100010100001000010111100110001100001110101211222212111111212221122221122111111212121212111212221212211222212121221111111111111", "positions_angstrom": [[1.309, 10.31, 12.581], [1.394, 6.51, 7.345], [8.62, 4.161, 5.088], [0.413, 6.606, 10.928], [8.257, 10.079, 8.627], [5.277, 7.773, 5.56], [3.845, 8.242, 6.128], [9.301, 0.424, 6.526], [4.994, 8.391, 10.046], [4.896, 7.31, 8.838], [1.675, 0.043, 8.713], [8.517, 4.153, 8.216], [9.757, 8.275, 7.259], [2.667, 0.768, 7.676], [8.386, 9.953, 10.256], [7.004, 2.204, 10.954], [5.662, 2.338, 11.891], [6.628, 7.547, 6.413], [4.278, 5.962, 9.531], [2.624, 0.197, 11.751], [4.036, 2.226, 9.829], [7.346, 7.572, 12.083], [4.367, 3.67, 6.13], [4.574, 8.316, 11.622], [9.939, 10.025, 10.728], [9.878, 5.486, 11.46], [8.399, 4.898, 11.145], [0.417, 7.888, 11.944], [2.022, 5.938, 5.963], [6.277, 7.185, 7.98], [7.9, 8.499, 10.862], [3.202, 4.806, 5.996], [3.911, 0.792, 6.666], [8.727, 9.536, 7.177], [6.536, 2.553, 9.429], [3.847, 7.892, 7.731], [10.479, 9.463, 12.176], [3.892, 2.138, 5.708], [4.679, 3.568, 7.72], [0.535, 7.675, 8.066], [0.061, 2.708, 6.257], [8.061, 3.326, 11.427], [7.195, 4.681, 5.758], [7.486, 8.92, 6.346], [1.434, 8.998, 8.31], [0.747, 5.16, 5.246], [9.371, 9.776, 13.284], [3.81, 9.864, 5.885], [10.472, 7.13, 9.469], [7.563, 0.682, 10.948], [5.915, 8.215, 12.491], [3.121, 1.693, 12.2], [7.202, 4.192, 7.296], [10.064, 4.243, 5.907], [7.296, 5.984, 11.699], [3.42, 5.704, 10.913], [5.148, 2.332, 8.648], [7.341, 6.294, 5.697], [0.371, 0.977, 8.512], [4.144, 2.672, 11.384], [2.282, 0.107, 10.189], [2.702, 7.331, 5.373], [9.688, 4.899, 7.359], [8.979, 2.593, 8.332], [5.714, 4.137, 5.28], [1.827, 5.837, 10.73], [3.793, 4.248, 11.522], [8.261, 4.982, 9.537], [9.943, 1.676, 7.381], [3.784, 6.932, 11.91], [5.21, 1.019, 7.662], [3.8, 9.639, 12.086], [10.016, 0.793, 22.912], [3.079, 7.775, 18.366], [10.349, 4.869, 19.254], [1.267, 3.187, 20.896], [3.02, 4.604, 21.378], [1.267, 1.941, 22.484], [8.273, 7.186, 22.487], [9.94, 4.381, 17.344], [6.519, 4.605, 21.377], [8.254, 1.329, 18.904], [6.432, 7.666, 18.685], [8.231, 8.074, 17.922], [1.001, 10.352, 17.627], [3.0, 9.545, 17.407], [3.158, 2.681, 18.798], [8.278, 8.435, 20.905], [8.197, 10.053, 18.097], [1.269, 5.714, 21.097], [10.02, 9.85, 21.39], [1.271, 8.436, 20.904], [1.409, 1.57, 19.051], [10.166, 5.353, 15.375], [10.023, 8.482, 22.867], [3.018, 8.484, 22.86], [8.268, 1.939, 22.482], [3.017, 3.236, 22.852], [2.997, 0.672, 15.815], [6.654, 4.265, 17.395], [10.018, 3.235, 22.858], [4.768, 0.466, 21.093], [1.416, 5.426, 17.305], [0.423, 0.489, 15.261], [3.023, 5.304, 19.371], [8.929, 4.343, 13.587], [4.885, 6.524, 19.021], [1.584, 2.185, 15.44], [4.77, 5.718, 21.089], [6.642, 0.15, 14.931], [6.516, 3.235, 22.848], [1.066, 2.721, 17.39], [3.017, 9.852, 21.386], [8.063, 9.35, 14.75], [3.023, 6.041, 22.906], [5.553, 2.502, 17.47], [8.271, 0.462, 21.098], [3.264, 3.252, 15.756], [8.351, 3.034, 17.824], [2.939, 0.111, 19.237], [3.018, 0.796, 22.908], [10.077, 1.211, 19.569], [1.266, 0.464, 21.099], [4.766, 3.192, 20.894], [6.518, 9.853, 21.386], [6.494, 1.007, 19.675], [6.52, 6.042, 22.905], [4.814, 10.458, 17.486], [8.274, 3.186, 20.896], [8.271, 5.715, 21.094], [1.212, 6.533, 18.986], [4.725, 1.367, 18.969], [4.767, 1.942, 22.478], [4.772, 7.188, 22.484], [10.019, 6.04, 22.91], [10.02, 4.602, 21.382], [7.532, 7.87, 16.036], [1.27, 7.187, 22.488], [4.713, 5.409, 17.333], [6.521, 8.484, 22.858], [10.128, 7.59, 18.552], [4.77, 8.44, 20.902], [6.516, 0.795, 22.906], [3.064, 4.259, 17.474], [6.256, 4.954, 19.303], [1.669, 8.797, 15.948], [6.602, 4.51, 15.48], [8.057, 7.606, 13.533], [0.972, 3.576, 13.907], [8.329, 5.62, 17.25], [9.668, 9.112, 16.162], [0.532, 9.795, 16.186], [9.896, 2.988, 15.584], [5.047, 1.299, 15.735], [7.994, 5.944, 15.013], [10.116, 4.06, 14.462]]}, "structure_after_r2SCAN": {"cell_angstrom": [10.5, 10.5, 28.0], "elements": "O O O Si O O Si O O Si Si Si O O Si Si O Si O Si O Si Si Si O O Si O Si O O O Si Si O O Si O O Si O O Si O O O O O O O O O O Si O Si Si O O Si O O O O O O O O Si O O O O O O O Hf Hf Hf Hf Hf Hf O Hf O Hf O O O O Hf O Hf O O O Hf O O Hf O O O O O O Hf Hf O O O O Hf Hf O O O O O O O O O O Hf O O O O O Hf Hf Hf Hf O Hf O Hf O O O O O Hf O O O O O O O P O Yb Yb P", "tags": "100100001000001110111101111100100010100001000010111100110001100001110101211222212111111212221122221122111111212121212111212221212211222212121221111111111111", "positions_angstrom": [[1.407, 10.262, 12.57], [1.394, 6.51, 7.345], [8.62, 4.161, 5.088], [0.448, 6.588, 10.931], [8.257, 10.079, 8.627], [5.277, 7.773, 5.56], [3.845, 8.242, 6.128], [9.301, 0.424, 6.526], [5.057, 8.371, 10.056], [4.896, 7.31, 8.838], [1.675, 0.043, 8.713], [8.517, 4.153, 8.216], [9.757, 8.275, 7.259], [2.667, 0.768, 7.676], [8.43, 9.965, 10.268], [7.038, 2.226, 10.953], [5.696, 2.333, 11.89], [6.628, 7.547, 6.413], [4.278, 5.965, 9.535], [2.695, 0.19, 11.728], [4.05, 2.23, 9.836], [7.421, 7.594, 12.17], [4.367, 3.67, 6.13], [4.653, 8.306, 11.637], [9.99, 10.024, 10.74], [9.892, 5.481, 11.452], [8.409, 4.93, 11.12], [0.466, 7.863, 11.947], [2.022, 5.938, 5.963], [6.277, 7.185, 7.98], [7.96, 8.533, 10.944], [3.202, 4.806, 5.996], [3.911, 0.792, 6.666], [8.727, 9.536, 7.177], [6.544, 2.565, 9.432], [3.847, 7.892, 7.731], [10.566, 9.445, 12.169], [3.892, 2.138, 5.708], [4.679, 3.568, 7.72], [0.535, 7.675, 8.066], [0.061, 2.708, 6.257], [8.064, 3.375, 11.461], [7.195, 4.681, 5.758], [7.486, 8.92, 6.346], [1.434, 8.998, 8.31], [0.747, 5.16, 5.246], [9.526, 9.74, 13.346], [3.81, 9.864, 5.885], [10.503, 7.114, 9.475], [7.636, 0.721, 10.949], [5.974, 8.209, 12.542], [3.163, 1.686, 12.198], [7.202, 4.192, 7.296], [10.064, 4.243, 5.907], [7.35, 6.018, 11.732], [3.456, 5.706, 10.936], [5.148, 2.332, 8.648], [7.341, 6.294, 5.697], [0.371, 0.977, 8.512], [4.177, 2.674, 11.39], [2.311, 0.102, 10.176], [2.702, 7.331, 5.373], [9.688, 4.899, 7.359], [8.979, 2.593, 8.332], [5.714, 4.137, 5.28], [1.861, 5.82, 10.769], [3.843, 4.25, 11.54], [8.246, 5.0, 9.522], [9.943, 1.676, 7.381], [3.838, 6.937, 11.924], [5.21, 1.019, 7.662], [3.896, 9.658, 12.042], [10.49, 0.674, 23.01], [3.54, 7.659, 18.482], [10.815, 4.75, 19.373], [1.741, 3.067, 20.994], [3.494, 4.484, 21.475], [1.741, 1.822, 22.582], [8.747, 7.066, 22.585], [10.387, 4.292, 17.468], [6.993, 4.486, 21.475], [8.728, 1.209, 19.042], [6.91, 7.527, 18.802], [8.708, 7.941, 18.037], [1.429, 10.248, 17.733], [3.44, 9.444, 17.518], [3.625, 2.542, 18.927], [8.752, 8.316, 21.003], [8.729, 9.916, 18.257], [1.743, 5.595, 21.195], [10.494, 9.731, 21.488], [1.745, 8.316, 21.002], [1.866, 1.447, 19.155], [10.595, 5.259, 15.481], [10.497, 8.363, 22.964], [3.492, 8.365, 22.958], [8.742, 1.82, 22.58], [3.491, 3.117, 22.95], [3.416, 0.58, 15.992], [7.126, 4.152, 17.53], [10.492, 3.116, 22.955], [5.242, 0.346, 21.191], [1.887, 5.291, 17.427], [0.886, 0.395, 15.362], [3.495, 5.176, 19.484], [9.375, 4.183, 13.711], [5.351, 6.407, 19.134], [2.009, 2.093, 15.584], [5.244, 5.599, 21.187], [7.004, 0.05, 15.102], [6.99, 3.116, 22.946], [1.534, 2.617, 17.528], [3.491, 9.733, 21.484], [8.406, 9.261, 14.886], [3.497, 5.922, 23.003], [6.02, 2.396, 17.636], [8.745, 0.343, 21.196], [3.716, 3.119, 15.9], [8.822, 2.92, 17.961], [3.391, -0.013, 19.349], [3.492, 0.676, 23.006], [10.547, 1.1, 19.696], [1.74, 0.344, 21.197], [5.24, 3.072, 20.992], [6.992, 9.734, 21.484], [6.962, 0.797, 19.758], [6.994, 5.922, 23.002], [5.243, 10.357, 17.602], [8.748, 3.067, 20.994], [8.745, 5.596, 21.191], [1.7, 6.414, 19.089], [5.19, 1.227, 19.095], [5.241, 1.822, 22.576], [5.246, 7.069, 22.582], [10.493, 5.921, 23.008], [10.494, 4.482, 21.48], [7.994, 7.741, 16.169], [1.744, 7.068, 22.586], [5.18, 5.27, 17.471], [6.995, 8.364, 22.955], [10.605, 7.425, 18.63], [5.244, 8.321, 20.999], [6.99, 0.676, 23.004], [3.527, 4.126, 17.615], [6.733, 4.843, 19.425], [2.112, 8.702, 16.067], [7.065, 4.392, 15.618], [8.155, 7.57, 13.62], [1.416, 3.471, 14.049], [8.777, 5.503, 17.364], [10.106, 9.033, 16.226], [0.972, 9.697, 16.286], [10.369, 2.902, 15.74], [5.442, 1.246, 15.886], [8.411, 5.834, 15.089], [10.558, 3.955, 14.59]]}, "run_times": ["melt and quench of 2 cells with the learned potential PET-MAD, 64 runs (156 atoms): 1,892 to 5,159 s each on 4 vCPUs (AMD EPYC, Intel Xeon).", "r²SCAN relaxation in VASP, 128 runs (156 atoms): 728 to 9,802 s each on 16 vCPUs (AMD EPYC, Intel Xeon).", "HSE06 single point in VASP, 4 runs (156 atoms): 1,035 to 1,265 s each on 16 vCPUs (AMD EPYC, Intel Xeon)."]}